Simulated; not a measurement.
{"formula": "C12H8CdN10S2", "space_group": "Aea2", "property": "band gap under pressure", "method": {"name": "r²SCAN+rVV10, from cells of slightly less and more volume with the shape and atoms relaxed, at 0 K", "program": "dft", "known_error": "In our tests of r²SCAN on nine mostly stiff crystals without moments, the gap's dE/d ln V was on average 1.0 eV from the measured one and its dE/dP 7 meV per GPa, though a soft crystal's error per GPa can be many times that."}, "notes": ["Its molecules, chains or layers are only weakly bound to one another, so the modulus, and any slope per GPa, is rough.", "The remaining notes are on the crystal's structure and ground state.", "The gap in r²SCAN+rVV10 is typically 20 to 30% too narrow, by our tests."], "structure": {"cell": {"a": 8.425, "b": 18.765, "c": 10.245}, "sites": [["Cd", "4a", 0, 0, -0.0037], ["C", "8b", 0.1179, 0.178, 0.165], ["C", "8b", 0.1682, 0.2403, 0.221], ["C", "8b", 0.191, 0.3987, 0.0097], ["C", "8b", 0.2031, 0.1186, 0.8096], ["C", "8b", 0.2178, 0.2379, 0.8209], ["C", "8b", 0.2498, 0.0123, 0.752], ["N", "8b", 0.1533, 0.1782, 0.8653], ["N", "8b", 0.1562, 0.0497, 0.1739], ["N", "8b", 0.1625, 0.0509, 0.8355], ["N", "8b", 0.1696, 0.4065, 0.5093], ["N", "8b", 0.1853, 0.1178, 0.2107], ["H", "8b", 0.0307, 0.1724, 0.0881], ["H", "8b", 0.1183, 0.2904, 0.1885], ["H", "8b", 0.1771, 0.2867, 0.8668], ["H", "8b", 0.2455, 0.4549, 0.2471], ["S", "8b", 0.0015, 0.3862, 0.0109]], "relaxed_in": "r²SCAN+rVV10", "starting_structure": "a measured one from the Crystallography Open Database"}, "values": {"gap_slope_with_pressure_meV_per_GPa": -180, "gap_slope_with_log_volume_eV": 2.5, "least_direct_gap_slope_with_log_volume_eV": 2.08, "hydrostatic_bulk_modulus_GPa": 13.9}, "ground_state": {"method": "r²SCAN+rVV10", "program": "dft", "energy_above_hull_meV_per_atom": 256, "band_gap_eV": 2.43, "magnetic_order": "none"}, "notes_on_the_results": {"notes": ["With 2% less and more volume (steps of 0.02 in ln V), and the shape and atoms relaxed, the pressure changes by +0.30 and −0.25 GPa, which is a bulk modulus of 13.9 GPa. Each 1% of volume changes a by 0.15%, b by 0.60% and c by 0.25%.", "The r²SCAN+rVV10 gap changes by −51 meV when squeezed and by +49 meV when stretched, so dE/d ln V is 2.50 eV and dE/dP is −180.4 meV per GPa.", "The least direct gap changes by −42 meV when squeezed and by +41 meV when stretched, so its dE/d ln V is 2.08 eV and its dE/dP is −150.1 meV per GPa."]}, "run_times": {"this_property": ["r²SCAN+rVV10 relaxation in a fixed cell, 6 runs (66 atoms, 48 k-points): from 41 s (1 step) to 11 min (9 steps) on 16 vCPUs (Intel Xeon), summing to 24 min.", "r²SCAN+rVV10 single point with band energies, 3 runs (66 atoms, 16 k-points): from 32 s (bands at 34 k-points) to 54 s (bands at 25 k-points) on 16 vCPUs, summing to 2.2 min.", "Together these used 6.9 vCPU-hours."]}}